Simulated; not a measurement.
{"formula": "Ca4GdO(BO3)3", "space_group": "Cm", "property": "the electronic and static permittivities, Born charges and optical vibrations at Γ", "method": {"name": "the dielectric response, starting from the crystal as relaxed in PBE0", "program": "our DFT code", "run_in": "PBE0", "as_run": ["Our DFT code calculated the response to a field and the vibrations at Γ by perturbation theory in PBE0, for the relaxed crystal, in its magnetic order. The force constants come from a coarser k-mesh than usual, on which soft polar vibrations come out too soft."], "by_quantity": ["birefringence: PBE0, of the electrons alone, at long wavelengths; in size", "refractive index: PBE0, of the electrons alone, at long wavelengths"], "in_general": "Perturbation theory gives the electronic permittivity and, except in most magnets, the Born charges. Where it can't take the ground state's functional, another stands in. Harmonic vibrations give the ions' part. Against measurements, r²SCAN's electronic permittivity was typically 5% off (HSE06's 2%), at worst 31% high or 66% low, and the top frequency 3%. Across 120 crystals, r²SCAN's static permittivity was typically 4% off below 20, and 21% above. Our DFT code gives the electrons' response and force constants. A repeat uses VASP. Our own scripts take slopes where runs give only forces or Berry phases, impose symmetry and sum rules, find the modes, and apply Gonze and Lee's formulas."}, "notes": ["Our DFT code calculated the response to a field and the vibrations at Γ by perturbation theory in PBE0, for the relaxed crystal, in its magnetic order. The force constants come from a coarser k-mesh than usual, on which soft polar vibrations come out too soft."], "structure": {"cell": {"a": 8.088, "b": 16.029, "c": 3.558, "beta": 101.35}, "sites": [["Ca", "4b", 0, 0.1128, 0], ["Ca", "4b", 0.1225, 0.318, 0.3314], ["Gd", "2a", 0.3594, 0, 0.6753], ["B", "2a", 0.7341, 0, 0.374], ["B", "4b", 0.3078, 0.1949, 0.7536], ["O", "2a", 0.1864, 0, 0.0946], ["O", "2a", 0.5603, 0, 0.2805], ["O", "4b", 0.1512, 0.1722, 0.5563], ["O", "4b", 0.3197, 0.4256, 0.4205], ["O", "4b", 0.3256, 0.2696, 0.9443], ["O", "4b", 0.4453, 0.1433, 0.7554]], "relaxed_in": "PBE0", "starting_structure": "a measured one from the Crystallography Open Database"}, "values": {"electronic_permittivity": 2.9, "static_permittivity": 10.5, "refractive_index": 1.703, "birefringence": 0.035, "lowest_optical_vibration_at_Γ_in_cm⁻¹": 44, "highest_vibration_at_Γ_without_the_longitudinal_shift_in_cm⁻¹": 1376, "highest_vibration_at_Γ_with_the_longitudinal_shift_in_cm⁻¹": 1384}, "notes_on_the_results": {"notes": ["Electronic permittivity ε∞, with the ions held: 2.93 along b, and from 2.83 to 2.95 in the plane of a and c, with a mean of 2.90. Well below the gap and above the vibrations, the mean gives a refractive index of 1.703, and the birefringence is 0.035.", "Born charges in e, as means over directions, with their range over an element's sites: Ca +2.37 to +2.41, Gd +3.72, B +1.95 to +2.11, O −2.33 to −1.85.", "Static permittivity, with the ions free and the cell held: 12.1 along b, and from 8.59 to 10.7 in the plane of a and c, with a mean of 10.5. Of the 7.56 that the ions add to the mean, 1.23 comes from the vibration at 129 cm⁻¹ (kinetic energy 47% O, 40% Ca and 10% Gd), 0.79 from that at 311 cm⁻¹ (55% O and 37% Ca) and 0.62 from that at 234 cm⁻¹ (54% O and 37% Ca). The lowest vibration that adds 0.1 or more is at 95 cm⁻¹ (56% Gd, 24% O and 17% Ca), and adds 0.35. The polar vibrations' mean frequency, weighted by what each adds and taken over inverse squares, is 183 cm⁻¹. That leaves out those under 95 cm⁻¹, which together add only 0.05.", "Optical vibrations at Γ, without the longitudinal shift, run from 44 to 1376 cm⁻¹, and number 51. The lowest one's kinetic energy is 49% O, 29% Ca and 21% Gd, and the highest one's 70% B and 29% O. With the field that a long polar wave brings, the highest frequency in any direction is 1384 cm⁻¹."]}, "run_times": {"this_calculation": ["Our DFT code, PBE0 DFPT Γ-point phonons with their ground state (36 atoms, 9 k-points, spin-polarised): 2.5 h on 32 vCPUs (AMD EPYC).", "Our DFT code, PBE0 single point (36 atoms, 6 k-points, spin-polarised): 2.8 min on 16 vCPUs (AMD EPYC).", "Our DFT code, PBE0 DFPT permittivity and Born charges with their ground state (36 atoms, 6 k-points, spin-polarised): 8.2 min on 32 vCPUs (AMD EPYC).", "Together these used 85 vCPU-hours."]}}